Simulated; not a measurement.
{"formula": "Cs3K2TlF6", "space_group": "C2/m", "property": "band gap", "method": {"name": "HSE06, without phonons or spin–orbit coupling, but for the values that name the coupling", "program": "dft", "known_error": "In our tests on ten halides of Tl or Pb, HSE06 without spin–orbit coupling missed the measured gap by 0.3 eV on average, either way."}, "notes": ["The change that spin–orbit coupling makes to the gap is from HSE06 made self-consistent with it.", "In our tests on five halides of Tl or Pb, HSE06's gap with the coupling was 0.4 to 1.0 eV narrower than the measured one.", "Coordinates of k are in the reciprocal axes of the conventional cell."], "values": {"band_gap_eV": 5.31, "gap_type": "indirect", "valence_top_at": "zone-boundary point k = (0.5, 0.5, −0.5)", "conduction_bottom_at": "zone-boundary point k = (1, 0, −0.5)", "least_direct_gap_eV": 5.6, "least_direct_gap_at": "zone-boundary point k = (0.5, 0.5, −0.5)", "band_gap_with_spin_orbit_eV": 5.1, "least_direct_gap_with_spin_orbit_eV": 5.25}, "structure": {"cell": {"a": 17.597, "b": 4.029, "c": 8.091, "beta": 103.49}, "sites": [["Cs", "2a", 0, 0, 0], ["Cs", "4i", 0.3345, 0, 0.6666], ["K", "4i", 0.3319, 0, 0.1639], ["Tl", "2c", 0, 0, 0.5], ["F", "4i", 0.1639, 0, 0.6044], ["F", "4i", 0.1736, 0, 0.0678], ["F", "4i", 0.4907, 0, 0.2576]], "relaxed_in": "r²SCAN", "starting_structure": "a calculated one from the Alexandria database"}, "ground_state": {"method": "r²SCAN", "program": "dft", "energy_above_hull_meV_per_atom": 32, "band_gap_eV": 4.55, "band_gap_with_spin_orbit_eV": 4.31, "magnetic_order": "none"}, "run_times": {"this_property": ["HSE06 single point with band energies, 2 runs (12 atoms): 13 s (15 k-points, bands at 3 k-points) and 20 s (30 k-points, bands at 7 k-points) on 16 vCPUs (Intel Xeon).", "HSE06+SOC single point with band energies (12 atoms, 15 k-points, bands at 3 k-points): 59 s on 16 vCPUs (Intel Xeon).", "Together these used 25 vCPU-minutes."]}}